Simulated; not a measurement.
{"step": "MoO2Cl2* + Si* → MoO2Cl* + SiCl*", "face": "Mo₅Si₃(110)", "about": "Part of a network of reactions for the thermal atomic layer deposition of Mo5Si3 on itself. The slab was cut from the crystal at rev-vdW-DF2's lattice (a = 9.661, c = 4.905 Å), and is 6.8 Å thick, with its lowest 39% of atoms held and Si outermost. In rev-vdW-DF2 it had the lowest surface energy of 18 endings of 3 low-index faces that aren't polar, each in its smallest cell, at chemical potentials midway between those of the film's equilibria with its two neighbouring solids. In rev-vdW-DF2's tests of this slab with Cl, CO and an adatom, a finer k-mesh than the energies' moved an energy of adsorption by up to 0.01 eV (0.7%), a wider cell (where the site was the same) by 0.010 eV (0.5%), and more held layers by 0.11 eV (5.8%), where the percentages are of those energies' mean size.", "method": "Plane-wave PAW DFT in our DFT code. rev-vdW-DF2 made the structures and vibrations, from starts that learned potentials proposed, and r²SCAN+rVV10, optB88-vdW and RPBE are single points on those structures. optB88-vdW is close kin to rev-vdW-DF2, so their agreement shows little, and RPBE has no dispersion, so it binds large fragments too weakly. A star marks what is adsorbed. Each fragment is alone in its cell on a clean face, where a film that grows is crowded and rough. Energies are electronic, with no zero-point energy unless they say so. The slab is Mo30Si24, with its lowest 21 atoms held, in a cell of 1.01 nm² by 22.5 Å, with a dipole correction. Its k-mesh is 2×2 shifted for structures and 3×3 for energies, which are extrapolated from a Gaussian smearing of 0.2 eV. Each energy had a search for lower electronic states. rev-vdW-DF2's also tested for a magnet, and the other methods have spin only where it found one. Wavenumbers are with the slab held still, so by the reduced mass the stretch of a bond to one of its atoms is too low, by up to about half where that atom is much the lighter. Reactants and products are each at their lowest found, and apart, from runs that aren't among those timed here. For a metal complex that any cycle doses, a whole silane, H2, O2, O3 and N2O, that is only among the forms in which it lands from the gas. Atoms count as bonded within 1.22 times the sum of their covalent radii plus 0.1 Å, and hollows of different stacking aren't told apart.", "search": "The learned potential PET-MAD began 18 scans and 40 guesses with the bonds half made, and refined the lowest, which it also tried at 24 other places. Another learned potential climbed from 32 copies of the lowest tops. DFT tried 4 of the lowest paths, and a lower one may exist. Moves between sites and conformers are taken to be faster than the step. One calculator jumped between all these structures, which is the likely cause of any warning on its trajectory's energy.", "known_errors": ["Against 15 barriers of small molecules on Ru, Rh, Ir and NiAl, derived from measurements (three are those of functionals that match molecular beams, one of them RPBE), the mean absolute error was 0.41 eV (46% of the mean size) in rev-vdW-DF2, 0.50 (55%) in r²SCAN+rVV10, 0.35 (39%) in optB88-vdW and 0.16 (18%) in RPBE. On average rev-vdW-DF2 put the 7 from the gas 0.56 eV (77%) too low, the 5 splittings on the surface 0.29 eV (31%) too low and the 3 recombinations 0.28 eV (22%) too high. In rev-vdW-DF2, 29 differences between them of over 0.2 eV (0.87 on average) were 58% off, and 86% had the right sign. So rev-vdW-DF2 missed our pass mark (0.2 eV and 25%, with differences under 50% off and 85% right in sign). RPBE met it. Trends between faces are barely tested. No measured case had a halogen, a precursor or a large ligand, or was on Mo or a silicide.", "In all 26 whole reactions that were checked against tabulated enthalpies (of metal halides, carbonyls and RuO₄), all four methods put the way from the gaseous precursor to the film too far uphill, by a mean 1.6 to 1.9 eV a molecule (47% to 57% of the mean size). Their spread doesn't show this error, and how it's shared among the steps is unknown.", "A random 162 steps were searched again on PET-MAD alone, about three times as hard and from another seed. In rev-vdW-DF2 its top was over 0.1 eV lower (about 14% of a typical barrier) in 24, and that much higher in 11. Only 10 of the lower ones were converged saddles that lead to the products, and those were at most 0.5 eV lower.", "As a test of the program alone, VASP made r²SCAN+rVV10 single points on the same structures for 1099 steps of smaller fragments without spin. Its barriers differed from our DFT code's by a mean 0.004 eV (0.6% of their mean size), and by at most 0.03."], "outcome": "The top is a saddle that was converged on DFT's forces, with a negative curvature along its mode. DFT relaxations from its two sides gave the structures before and after it. Those could stop at 0.05 eV/Å, so either may be a shelf and no true minimum.", "top_above_the_reactants_eV": {"rev-vdW-DF2": 0.53, "r²SCAN+rVV10": 0.66, "optB88-vdW": 0.4, "RPBE": 0.12, "range": "0.54 eV, 126% of their mean size (0.26 eV without RPBE)"}, "reaction_energy_eV": {"rev-vdW-DF2": -0.64, "r²SCAN+rVV10": -0.62, "optB88-vdW": -0.73, "RPBE": -0.87, "range": "0.25 eV, 35% of their mean size (0.11 eV without RPBE)", "signs": "agree"}, "rates": {"about": "By transition-state theory, at kT/h over the highest in free energy of the top and the two sides, with no tunnelling, diffusion or count of equivalent paths. Where two fragments meet, a constant is per site, and is to be multiplied by both coverages. The adsorbate's atoms vibrate harmonically on a rigid slab, with imaginary modes and those under 50 cm⁻¹ raised to that, which understates the entropy of what is loosely bound.", "°C": [200, 300, 400], "forward": {"rev-vdW-DF2_zero_point_change_to_the_top_eV": -0.03, "rev-vdW-DF2_prefactor_over_the_top_at_300_°C_per_s": "6.5e+13", "log10_rate_constant_per_s": {"rev-vdW-DF2": [8.5, 9.5, 10.2], "r²SCAN+rVV10": [7.0, 8.3, 9.1], "optB88-vdW": [9.9, 10.6, 11.1], "RPBE": [12.8, 13.0, 13.1], "range": [5.8, 4.7, 4.0], "range_without_RPBE": [2.9, 2.3, 2.0]}}, "backward": {"rev-vdW-DF2_zero_point_change_to_the_top_eV": -0.02, "rev-vdW-DF2_prefactor_over_the_top_at_300_°C_per_s": "1.3e+13", "log10_rate_constant_per_s": {"rev-vdW-DF2": [0.8, 3.0, 4.5], "r²SCAN+rVV10": [-0.4, 2.0, 3.7], "optB88-vdW": [1.3, 3.4, 4.8], "RPBE": [2.8, 4.6, 5.9], "range": [3.2, 2.6, 2.2], "range_without_RPBE": [1.7, 1.4, 1.1]}}}, "in_rev-vdW-DF2": {"apart": {"MoO2Cl2*": "Mo to 3 Mo and 3 Si; Cl to 2 Mo (×2); O to 1 Si (×2)", "Si*": "Si to 3 Mo and 3 Si", "MoO2Cl*": "Mo to 3 Mo and 3 Si; Cl to 2 Mo; O to 1 Si; O to 2 Mo", "SiCl*": "Si to 2 Mo and 1 Si"}, "along_the_path": {"before": {"eV_against_the_top_on_the_structures_mesh": -0.73, "parting_Mo1–Cl2_Å": 2.81, "forming_Cl2–Si6_Å": 3.07, "bonded": "Mo to 3 Mo and 3 Si; Cl to 2 Mo; O to 1 Si; O to 2 Mo; Si to 3 Mo and 3 Si"}, "top": {"eV_against_the_top_on_the_structures_mesh": 0.0, "parting_Mo1–Cl2_Å": 4.17, "forming_Cl2–Si6_Å": 2.16, "bonded": "Mo to 2 Mo and 3 Si; O to 1 Si; O to 2 Mo; Si to 1 Mo and 3 Si"}, "after": {"eV_against_the_top_on_the_structures_mesh": -0.24, "parting_Mo1–Cl2_Å": 5.36, "forming_Cl2–Si6_Å": 2.08, "bonded": "Mo to 2 Mo and 3 Si; O to 1 Si; O to 2 Mo; Si to 3 Mo and 3 Si"}}, "at_the_top": {"bonds_to_the_slab_Å": {"Mo1–Si(s)": [2.4, 2.6, 2.76], "Mo1–Mo(s)": [2.79, 3.15], "O4–Si(s)": [1.7], "O5–Mo(s)": [1.99, 2.03], "Si6–Si(s)": [2.45, 2.49, 2.72], "Si6–Mo(s)": [2.8]}, "own_bonds_Å": {"Mo1–Cl3": 2.29, "Mo1–O4": 1.94, "Mo1–O5": 2.08, "Cl2–Si6": 2.16}, "bader_charge_e": -1.77, "bader_charges_e": {"Mo1": 1.18, "Cl2": -0.7, "Cl3": -0.47, "O4": -1.29, "O5": -1.06, "Si6": 0.57}, "work_function_eV": {"clean": 4.92, "with_it": 5.51}, "d_band_centre_of_the_bonded_atoms_when_clean_eV": -0.34, "largest_move_of_a_slab_atom_Å": 0.34, "wavenumbers_cm-1": "50i 50 61 83 91 98 143 187 197 240 242 261 368 395 470 497 513 601", "structure_Å": "Mo1 0.00 0.00 1.00; Cl2 -3.89 0.66 2.35; Cl3 0.78 -0.68 3.04; O4 -0.57 1.81 1.44; O5 0.04 -2.00 0.42; Si6 -5.57 1.24 1.12; Mo(s) 0.23 0.99 -1.98; Si(s) -1.64 -0.50 -0.96; Mo(s) 1.40 -1.45 -0.93; Si(s) -8.07 0.99 0.07; Si(s) 0.10 2.60 0.09; Mo(s) -0.53 -3.41 -0.93; Si(s) -5.03 2.63 -0.87; Mo(s) -4.19 -0.01 -0.98; Si(s) -6.41 -0.83 0.09"}}, "notes_on_the_results": {"doubts": ["The minimum just before the top, with the reactants side by side, lies 0.11 eV below them apart, so the barrier from there is that much higher."]}, "run_times": ["a search for a fragment's poses with the learned potential PET-MAD (59 atoms): 683 s on 16 vCPUs (AMD EPYC).", "a search for a step's saddles with the learned potential PET-MAD (60 atoms): 1,014 s on 16 vCPUs (Intel Xeon).", "rev-vdW-DF2 search for a saddle and its ends in our DFT code, with the learned potential PET-MAD choosing the steps, 2 runs (60 atoms): 253 to 441 s each on 16 vCPUs (AMD EPYC).", "rev-vdW-DF2 relaxation of a slab in our DFT code (54 atoms): 20 s on 16 vCPUs (AMD EPYC).", "rev-vdW-DF2 single point on a slab in our DFT code, with a search for lower electronic states, 3 runs (54 to 60 atoms): 14 to 261 s each on 16 vCPUs (AMD EPYC, Intel Xeon).", "r²SCAN+rVV10 single point on a slab in our DFT code, with a search for lower electronic states, 2 runs (54 to 60 atoms): 105 to 260 s each on 16 vCPUs (Intel Xeon).", "optB88-vdW single point on a slab in our DFT code, with a search for lower electronic states, 2 runs (54 to 60 atoms): 19 to 31 s each on 16 vCPUs (AMD EPYC).", "RPBE single point on a slab in our DFT code, with a search for lower electronic states, 2 runs (54 to 60 atoms): 16 to 48 s each on 16 vCPUs (AMD EPYC, Intel Xeon).", "searches for saddles and their ends with a learned potential, and not DFT (60 atoms): 27 s on one shared H100.", "rev-vdW-DF2 force constants of an adsorbate by finite differences in our DFT code (60 atoms): 887 s on 16 vCPUs (Intel Xeon)."]}